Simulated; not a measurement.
{"formula": "MgSn2O3", "space_group": "Pnma", "property": "band gap", "method": {"name": "HSE06, without phonons or spin–orbit coupling, but for the values that name the coupling", "program": "dft", "known_error": "In our tests on 31 oxides and halides of Zn, Cd, Ga, In, Ge, Sn or Sb, HSE06's gap was nearly always narrower than the measured one, by 0.55 eV on average."}, "notes": ["The change that spin–orbit coupling makes to the gap is from HSE06 made self-consistent with it.", "Coordinates of k are in the reciprocal axes of the conventional cell."], "values": {"band_gap_eV": 1.62, "gap_type": "indirect", "valence_top_at": "Γ", "conduction_bottom_at": "zone-boundary point k = (0.5, 0, 0)", "least_direct_gap_eV": 2.03, "least_direct_gap_at": "Γ", "band_gap_with_spin_orbit_eV": 1.61, "least_direct_gap_with_spin_orbit_eV": 2.01}, "structure": {"cell": {"a": 6.298, "b": 3.62, "c": 16.485}, "sites": [["Mg", "4c", 0.2205, 0.25, 0.1681], ["Sn", "4c", 0.2677, 0.25, 0.5037], ["Sn", "4c", 0.3571, 0.25, 0.8326], ["O", "4c", 0.0409, 0.25, 0.2675], ["O", "4c", 0.088, 0.25, 0.0513], ["O", "4c", 0.1771, 0.25, 0.6346]], "relaxed_in": "r²SCAN", "starting_structure": "a calculated one from the Open Quantum Materials Database"}, "ground_state": {"method": "r²SCAN", "program": "dft", "energy_above_hull_meV_per_atom": 101, "band_gap_eV": 1.28, "band_gap_with_spin_orbit_eV": 1.27, "magnetic_order": "none"}, "run_times": {"this_property": ["HSE06 single point with band energies (24 atoms, 64 k-points, bands at 1 k-point): 84 s on 32 vCPUs (Intel Xeon).", "HSE06 single point with band energies (24 atoms, 15 k-points, bands at 2 k-points): 20 s on 16 vCPUs (Intel Xeon).", "HSE06+SOC single point with band energies (24 atoms, 15 k-points, bands at 2 k-points): 1.7 min on 32 vCPUs (AMD EPYC).", "Together these used 1.8 vCPU-hours."]}}